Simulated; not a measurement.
{"material": "amorphous SiO₂/largely crystalline HfO₂ with an oxide layer of 50% In and 50% Li", "family": "dipole layers between amorphous silica and largely crystalline hafnia", "design": {"dopant": "Li", "codopant": "In", "share": 50}, "added_cations_1e14_per_cm2": {"In": 3.63, "Li": 3.63}, "method": "Learned potentials made this structure. NEP89 quenched the two films, and PET-MAD relaxed them, and then, with every mass set to 25 u, melted the middle of the stack at 5000 K, held it at 3200 K for 4.5 ps, cooled it to 1400 K in 9 ps and then to 100 K, and relaxed it. r²SCAN at 500 eV (PAW, Γ point, dipole correction) then relaxed it for up to 12 steps, towards 0.12 eV/Å. Atoms tagged 0 stayed where the potentials put them, and those tagged 2 moved as one body. The undoped stacks' and crystalline oxides' values were calculated beforehand in the DFT code, with the same PAW files. A threshold shift is the vacuum step of a blank, which is the same stack with a layer of HfO₂, less this stack's.", "check_against_measurements": "This method missed its check: for six elements, differences between mean shifts were 0.32 V off, where 0.25 was allowed and predicting no change gives 0.44. That supports a large change's direction, and not its size. The other quantities are unchecked. No measured shift was compared for In. No measured shift was compared for Li.", "limits": "There is no silicon channel, gate metal or fixed charge, and the layer was put at the interface by hand. The potentials have no explicit long-range electrostatics. PET-MAD's energies favour large dipoles more than r²SCAN's do, so it probably exaggerates differences between layers. The slab's free faces can set its gap. The melt's height is fixed by an assumed volume for each oxide, which the added thickness mostly repeats.", "note": "This is one small glass. Its step scatters from glass to glass by 0.6 to 1.2 V, depending on the layer, so only the mean of many is a prediction. A state's shares are as the DFT code divides it among the atoms, and another division would give other shares.", "zero_of_the_shifts": "The blank only adds HfO₂ to HfO₂, which should shift nothing, yet its vacuum step lies 0.26 ± 0.05 V from that of the stack with no layer, for an unknown cause. So the zero of these shifts is unsure by about that much, and those from the blank were mostly more negative than the measured ones.", "threshold_shift_of_all_cells_V": {"mean": -0.662, "standard_error": 0.074, "cells": 127, "mean_from_the_stack_with_no_layer": -0.394}, "r2SCAN": {"vacuum_step_hafnia_less_silica_eV": 0.618, "slab_gap_eV": 2.489, "highest_filled_state_shares": {"Si": 0.0, "O": 0.95, "Hf": 0.04, "In": 0.0, "Li": 0.0}, "lowest_empty_state_shares": {"Si": 0.05, "O": 0.54, "Hf": 0.02, "In": 0.37, "Li": 0.02}, "threshold_shift_V": -2.146, "largest_force_left_eV_per_angstrom": 0.091, "dopants": {"In": {"effective_coordination_number": 3.99, "oxygen_bond_angstrom": 2.072, "share_of_its_oxygens_on_Si": 0.5, "share_of_its_oxygens_on_Hf": 0.43}, "Li": {"effective_coordination_number": 3.15, "oxygen_bond_angstrom": 1.957, "share_of_its_oxygens_on_Si": 0.29, "share_of_its_oxygens_on_Hf": 0.64}}, "Si_O_Si_bridges": 43, "oxygens_on_one_Si": 10, "O_O_bonds": 0}, "structure_from_the_learned_potentials": {"cell_angstrom": [10.5, 10.5, 28.0], "elements": "Si O O O O O O O O O Si O Si O O Si Si Si O O O O Si O O O O O Si O O Si O O O Si Si O O O O O O O O Si O Si O O Si Si Si O Si Si Si Si O O Si O O Si O O O Si O O Si O O O Hf Hf Hf O O Hf Hf O O O O Hf O O O Hf O O Hf O O O Hf O O Hf Hf Hf O Hf O O O O Hf O Hf O O O Hf Hf O O O O Hf O Hf O Hf O O O O Hf O O O O O O O Hf O O O O Hf Hf In O O O Li O In O O Li Li In O In O Li", "tags": "1011111110001011000010010010010011111100010010001011111110001100110001112112111111112222111212121212212112212222211121222121221212221121112112221111111111111111", "positions_angstrom": [[6.115, 4.726, 11.626], [1.604, 3.578, 8.477], [8.957, 1.553, 9.644], [0.29, 2.728, 10.728], [6.993, 6.066, 11.747], [7.973, 9.72, 9.734], [6.847, 0.833, 11.524], [5.828, 4.58, 10.014], [5.325, 9.553, 10.419], [5.848, 6.997, 8.84], [1.526, 3.075, 6.944], [8.261, 9.441, 5.213], [6.206, 1.952, 12.535], [1.726, 1.472, 6.879], [9.91, 7.194, 11.846], [10.068, 6.731, 10.288], [8.939, 3.014, 5.859], [4.393, 4.19, 6.886], [9.164, 0.213, 7.336], [5.529, 4.785, 5.828], [3.635, 1.125, 10.115], [5.599, 0.946, 6.041], [9.341, 0.075, 5.718], [9.901, 0.657, 12.158], [7.541, 5.536, 7.397], [2.897, 3.779, 6.28], [4.63, 2.155, 12.26], [0.413, 10.182, 5.456], [8.28, 0.438, 8.656], [2.386, 6.325, 12.534], [4.138, 5.215, 8.119], [7.196, 8.347, 5.845], [0.424, 5.28, 10.201], [7.232, 8.714, 12.028], [0.548, 0.041, 9.872], [10.254, 1.201, 10.663], [1.3, 9.214, 9.283], [4.753, 4.928, 12.466], [1.435, 9.415, 7.696], [3.192, 10.084, 5.808], [8.231, 4.339, 5.156], [6.675, 1.732, 14.029], [5.116, 2.912, 7.582], [6.744, 0.899, 8.371], [8.616, 6.674, 9.453], [7.1, 5.345, 5.838], [7.702, 2.66, 6.883], [7.386, 6.855, 8.341], [2.8, 9.156, 9.884], [7.171, 6.848, 5.157], [1.263, 3.867, 10.049], [4.904, 5.795, 9.378], [3.225, 2.051, 11.426], [6.926, 3.35, 11.952], [4.06, 10.137, 9.605], [6.56, 7.342, 12.685], [6.825, 9.823, 10.911], [1.708, 10.411, 6.44], [7.702, 8.119, 7.374], [9.097, 1.572, 5.067], [2.379, 4.232, 15.81], [4.928, 7.485, 12.652], [4.488, 10.1, 8.037], [6.295, 1.896, 7.18], [0.48, 7.866, 9.545], [2.1, 1.346, 12.327], [5.653, 8.899, 5.863], [4.717, 10.113, 6.428], [10.487, 3.394, 6.37], [2.676, 3.517, 10.84], [3.887, 6.313, 12.116], [3.915, 6.383, 10.473], [4.716, 5.958, 22.933], [3.686, 5.887, 18.801], [5.14, 9.345, 17.502], [6.155, 9.461, 21.406], [10.366, 2.375, 17.584], [3.644, 3.776, 16.746], [0.815, 8.524, 14.174], [7.793, 0.747, 18.805], [2.645, 7.641, 18.756], [1.135, 2.506, 19.196], [9.641, 2.135, 15.042], [6.555, 5.978, 19.381], [2.274, 5.96, 22.881], [0.904, 2.46, 21.401], [9.967, 9.46, 22.932], [5.04, 0.711, 21.115], [6.48, 9.859, 15.961], [5.18, 2.604, 17.618], [8.97, 5.99, 18.789], [10.289, 7.71, 21.118], [7.858, 0.857, 15.4], [5.041, 7.709, 21.119], [6.412, 9.58, 19.151], [10.29, 4.211, 21.116], [10.472, 9.442, 17.696], [2.274, 2.461, 22.874], [2.414, 5.773, 15.361], [8.82, 4.209, 22.51], [6.158, 2.46, 21.411], [7.736, 4.261, 18.766], [9.967, 5.96, 22.932], [7.787, 7.649, 18.841], [6.482, 7.618, 17.329], [5.04, 4.209, 21.118], [2.316, 0.708, 20.919], [9.219, 4.079, 17.215], [0.905, 5.961, 21.406], [2.274, 9.464, 22.879], [3.568, 4.208, 22.507], [7.525, 2.463, 22.888], [7.568, 4.206, 20.925], [1.164, 7.714, 17.292], [2.555, 4.268, 18.829], [10.366, 5.978, 17.307], [7.568, 0.715, 20.926], [1.141, 5.876, 19.171], [7.567, 7.71, 20.924], [4.715, 9.459, 22.93], [3.568, 0.708, 22.504], [6.895, 1.575, 17.064], [6.154, 5.959, 21.408], [6.396, 2.425, 19.321], [3.569, 7.708, 22.508], [7.525, 9.463, 22.879], [8.964, 9.456, 19.056], [2.318, 4.212, 20.92], [1.177, 9.437, 19.283], [8.819, 7.709, 22.508], [9.968, 2.459, 22.93], [10.289, 0.709, 21.114], [8.664, 9.732, 14.501], [6.305, 4.267, 17.408], [4.716, 2.457, 22.933], [3.7, 2.547, 19.061], [1.221, 0.662, 17.331], [2.689, 0.698, 18.793], [7.525, 5.961, 22.881], [3.688, 9.43, 19.094], [10.072, 5.761, 15.293], [2.317, 7.71, 20.924], [0.905, 9.46, 21.405], [8.82, 0.71, 22.509], [0.934, 6.496, 13.928], [8.973, 2.386, 19.036], [1.244, 4.163, 17.099], [7.192, 7.006, 14.089], [5.365, 5.993, 17.821], [1.925, 3.223, 14.664], [0.716, 1.851, 13.744], [3.806, 7.982, 17.057], [9.169, 7.845, 17.063], [7.565, 2.823, 10.151], [2.542, 7.597, 15.839], [9.825, 9.071, 12.913], [4.248, 0.718, 17.338], [7.664, 8.16, 15.624], [9.189, 0.578, 17.142], [9.194, 4.107, 15.306]]}, "structure_after_r2SCAN": {"cell_angstrom": [10.5, 10.5, 28.0], "elements": "Si O O O O O O O O O Si O Si O O Si Si Si O O O O Si O O O O O Si O O Si O O O Si Si O O O O O O O O Si O Si O O Si Si Si O Si Si Si Si O O Si O O Si O O O Si O O Si O O O Hf Hf Hf O O Hf Hf O O O O Hf O O O Hf O O Hf O O O Hf O O Hf Hf Hf O Hf O O O O Hf O Hf O O O Hf Hf O O O O Hf O Hf O Hf O O O O Hf O O O O O O O Hf O O O O Hf Hf In O O O Li O In O O Li Li In O In O Li", "tags": "1011111110001011000010010010010011111100010010001011111110001100110001112112111111112222111212121212212112212222211121222121221212221121112112221111111111111111", "positions_angstrom": [[6.087, 4.778, 11.609], [1.604, 3.578, 8.477], [8.967, 1.576, 9.601], [0.266, 2.784, 10.703], [6.915, 6.153, 11.697], [7.968, 9.74, 9.748], [6.847, 0.922, 11.458], [5.807, 4.59, 10.0], [5.311, 9.612, 10.413], [5.848, 6.997, 8.84], [1.526, 3.075, 6.944], [8.261, 9.441, 5.213], [6.192, 2.022, 12.496], [1.726, 1.472, 6.879], [9.893, 7.253, 11.828], [10.06, 6.771, 10.285], [8.939, 3.014, 5.859], [4.393, 4.19, 6.886], [9.164, 0.213, 7.336], [5.529, 4.785, 5.828], [3.608, 1.17, 10.063], [5.599, 0.946, 6.041], [9.341, 0.075, 5.718], [9.901, 0.701, 12.106], [7.541, 5.536, 7.397], [2.897, 3.779, 6.28], [4.622, 2.198, 12.2], [0.413, 10.182, 5.456], [8.28, 0.438, 8.656], [2.295, 6.246, 12.382], [4.138, 5.215, 8.119], [7.196, 8.347, 5.845], [0.415, 5.325, 10.159], [7.137, 8.779, 12.051], [0.566, 0.102, 9.828], [10.26, 1.247, 10.63], [1.297, 9.249, 9.286], [4.715, 4.958, 12.431], [1.435, 9.415, 7.696], [3.192, 10.084, 5.808], [8.231, 4.339, 5.156], [6.657, 1.824, 13.979], [5.116, 2.912, 7.582], [6.744, 0.899, 8.371], [8.613, 6.692, 9.442], [7.1, 5.345, 5.838], [7.702, 2.66, 6.883], [7.386, 6.855, 8.341], [2.791, 9.187, 9.891], [7.171, 6.848, 5.157], [1.253, 3.915, 10.039], [4.896, 5.804, 9.371], [3.213, 2.094, 11.383], [6.92, 3.42, 11.937], [4.043, 10.173, 9.602], [6.449, 7.4, 12.668], [6.805, 9.878, 10.916], [1.708, 10.411, 6.44], [7.702, 8.119, 7.374], [9.097, 1.572, 5.067], [2.417, 4.444, 15.654], [4.814, 7.519, 12.612], [4.488, 10.1, 8.037], [6.295, 1.896, 7.18], [0.452, 7.92, 9.541], [2.092, 1.392, 12.29], [5.653, 8.899, 5.863], [4.717, 10.113, 6.428], [10.487, 3.394, 6.37], [2.665, 3.559, 10.811], [3.82, 6.319, 12.067], [3.889, 6.41, 10.426], [4.756, 6.157, 22.756], [3.708, 6.096, 18.572], [5.142, 9.549, 17.318], [6.195, 9.66, 21.229], [10.392, 2.561, 17.438], [3.69, 3.943, 16.535], [1.033, 8.606, 14.007], [7.821, 0.923, 18.665], [2.666, 7.852, 18.554], [1.181, 2.696, 19.014], [9.654, 2.307, 14.915], [6.577, 6.154, 19.193], [2.314, 6.159, 22.705], [0.944, 2.659, 21.224], [10.007, 9.659, 22.756], [5.08, 0.91, 20.938], [6.498, 9.989, 15.743], [5.214, 2.778, 17.442], [8.994, 6.184, 18.644], [10.329, 7.909, 20.941], [7.896, 0.947, 15.299], [5.081, 7.908, 20.943], [6.443, 9.774, 18.964], [10.33, 4.41, 20.94], [10.481, 9.628, 17.55], [2.314, 2.66, 22.697], [2.442, 5.998, 15.252], [8.861, 4.408, 22.333], [6.198, 2.659, 21.234], [7.763, 4.444, 18.605], [10.007, 6.159, 22.756], [7.782, 7.836, 18.682], [6.448, 7.801, 17.184], [5.08, 4.408, 20.942], [2.356, 0.907, 20.742], [9.251, 4.265, 17.076], [0.946, 6.16, 21.23], [2.314, 9.663, 22.703], [3.608, 4.407, 22.33], [7.565, 2.662, 22.712], [7.608, 4.405, 20.749], [1.153, 7.913, 17.119], [2.599, 4.467, 18.662], [10.383, 6.168, 17.187], [7.608, 0.914, 20.749], [1.169, 6.065, 18.979], [7.607, 7.909, 20.748], [4.755, 9.658, 22.753], [3.608, 0.907, 22.328], [6.9, 1.683, 16.909], [6.195, 6.158, 21.232], [6.432, 2.623, 19.137], [3.609, 7.907, 22.331], [7.565, 9.662, 22.703], [9.0, 9.64, 18.917], [2.358, 4.411, 20.744], [1.226, 9.648, 19.096], [8.86, 7.908, 22.332], [10.009, 2.658, 22.753], [10.329, 0.908, 20.938], [8.75, 9.801, 14.42], [6.36, 4.426, 17.208], [4.756, 2.656, 22.756], [3.741, 2.749, 18.881], [1.241, 0.852, 17.137], [2.714, 0.895, 18.612], [7.565, 6.16, 22.705], [3.733, 9.628, 18.926], [10.016, 5.948, 15.156], [2.358, 7.909, 20.747], [0.945, 9.659, 21.228], [8.861, 0.908, 22.332], [0.926, 6.55, 13.825], [9.008, 2.563, 18.881], [1.28, 4.34, 16.922], [7.036, 7.025, 14.078], [5.414, 6.144, 17.621], [1.94, 3.504, 14.441], [0.757, 2.024, 13.701], [3.763, 8.257, 16.832], [9.163, 8.022, 16.932], [7.525, 2.726, 10.212], [2.475, 7.929, 15.591], [9.96, 9.168, 12.889], [4.246, 0.917, 17.142], [7.664, 8.256, 15.495], [9.21, 0.751, 16.995], [9.125, 4.302, 15.193]]}, "run_times": ["melt and quench of 2 cells with the learned potential PET-MAD, 64 runs (160 atoms): 4,083 to 8,524 s each on 4 vCPUs (AMD EPYC).", "r²SCAN relaxation, 127 runs (160 atoms): 105 to 904 s each on 16 vCPUs (AMD EPYC, Intel Xeon).", "HSE06 single point, 4 runs (160 atoms): 442 to 1,433 s each on 16 vCPUs (AMD EPYC, Intel Xeon)."]}